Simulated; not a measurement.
{"material": "amorphous Ge₃₉S₆₁", "family": "infrared chalcogenide glasses", "design": {"base": "Ge", "second": "S", "second_percent": 61, "third": null, "third_percent": 0, "fourth": null, "fourth_percent": 0}, "nominal_atomic_percent": {"Ge": 39.0, "S": 61.0}, "method": "A learned potential (a NEP) cooled 6 melts of about 100 atoms (starting temperature 1200 K) at 0.7 K/ps, under 0.3 GPa, and another, PET-MAD, annealed them. r²SCAN+rVV10 then relaxed each glass's atoms and volume at 0 K. The melts were cooled under a load, which was chosen to bring six trial glasses near their measured densities. So fast a quench leaves more disorder than a real glass has, and the composition may really crystallise or unmix. VASP then calculated the cells in r²SCAN+rVV10 at one k-point, without spin. A cell counts as relaxed if no force is over 0.15 eV/Å. A learned potential proposes how the ions follow a strain or a field, and directions in which it slides are pinned. That can leave one cell's modulus a fifth too high. The moduli are Voigt's averages, an upper bound. Neighbours are counted within 0.4 Å of the sum of their covalent radii but not across four-membered rings, and their means are over the atoms. The mean bond length averages each kind of bond's median. The formation energy is from the elements' crystals and molecules, whose runs had their own cutoff and k-meshes, with no correction. The electrons' responses are plain r²SCAN's. The spectrum is of independent electrons on a finer mesh, with the empty bands raised by HSE06's shift. Tauc's line is fitted where α is 100,000 to 400,000 per cm. The index is at 1550 nm, from that spectrum alone. The index leaves out the defects' absorption, below the Tauc gap or under 0.25 eV in r²SCAN. A nearly gapless cell's index can be a fifth from the others'.", "check_against_measurements": {"summary": "Against measurements on chalcogenide films and glasses, this method's mean error, and its root-mean-square error in a change, were: density 3% low and 4% (32 cases, and 1 with no value); Young's modulus 14% low and 20% (32 cases); index 7% high and 11% (18 cases); dielectric constant κ 4% high and 24% (8 cases, and 2 with no value); Tauc gap 22% low and 29% (27 cases). Over amorphous materials of all sorts, they were 1% high and 2% for 50 bond lengths, and 1% high and 13% for 53 coordination numbers. Between like materials the Tauc gap did no better than predicting no change. There were too few cases to judge dielectric constant κ. No formation energy or thermal conductivity was compared.", "properties": {"density": {"bar": "met", "least_change_taken_as_resolved": "10%"}, "Young's modulus": {"bar": "missed, with an error in a change of 20%, against a bar of 13% and 44% for predicting no change", "least_change_taken_as_resolved": "22%"}, "refractive index": {"bar": "missed, with an error in a change of 11%, against a bar of 3.5% and 22% for predicting no change", "least_change_taken_as_resolved": "13%"}, "mean bond length": {"bar": "missed, with an error in a change of 2.7% among films, against a bar of 2% and 22% for predicting no change", "least_change_taken_as_resolved": "4%"}, "mean coordination number": {"bar": "missed, with an error in a change of 13% (15% among films), against a bar of 10% and 69% for predicting no change", "least_change_taken_as_resolved": "17%"}}, "failed": {"Tauc gap, between like materials": "an error in a change of 29%, against a bar of 9% and 24% for predicting no change"}}, "remarks": ["Tauc's line is fitted to the cells' mean r²SCAN spectrum of independent electrons, raised by that much, where α is 100,000 to 400,000 cm⁻¹."], "density_g_per_cm3": {"mean": 3.064, "standard_error": 0.037, "cells": 6}, "youngs_modulus_gpa": {"mean": 24.303, "standard_error": 1.403, "cells": 6}, "refractive_index": {"mean": 2.337, "standard_error": 0.023, "cells": 4}, "static_dielectric_constant": {"mean": 10.164, "standard_error": 0.577, "cells": 3}, "tauc_gap_ev": {"mean": 2.106, "standard_error": 0.04, "cells": 4}, "mean_coordination": {"mean": 2.727, "standard_error": 0.011, "cells": 6}, "mean_bond_length_angstrom": {"mean": 2.263, "standard_error": 0.002, "cells": 6}, "formation_energy_ev_per_atom": {"mean": -0.251, "standard_error": 0.002, "cells": 6}, "reuss_lower_bound_on_youngs_modulus_gpa": 21.034, "neighbours": {"Ge": {"Ge": {"number": 0.325, "median_distance_angstrom": 2.559}, "S": {"number": 3.333, "median_distance_angstrom": 2.248}}, "S": {"Ge": {"number": 2.131, "median_distance_angstrom": 2.248}}}, "spectrum": {"note": "Near and below the gap it includes the defect states that so fast a quench leaves.", "photon_energy_ev": [1.1, 1.6, 2.1, 2.6, 3.1, 3.6, 4.1, 4.6, 5.1], "epsilon_2": [0.818, 0.278, 0.642, 1.083, 1.965, 3.244, 4.499, 5.237, 6.04]}, "notes_on_the_results": {"remarks": ["Cell 1 gave no response to a field. Its Born charges missed their sum rule by over 0.1 e an atom, as a stalled run's can, and it is left out.", "HSE06's highest filled and lowest empty levels at Γ, which may be a defect's, lie 1.56, 1.67, 0.89, 1.97 eV apart in the cells. It puts the six levels on each side of the gap 0.56 eV further apart, on average, than r²SCAN does.", "The cells' own indices are 2.279, 2.363, 2.383, 2.319, and those cells' mean density is 3.029 g/cm³."]}, "run_times": ["melt and quench on a learned NEP in LAMMPS, and an anneal on PET-MAD-S 1.6, 6 runs (100 atoms): 993 to 1,703 s each on 4 vCPUs (AMD EPYC).", "r²SCAN+rVV10 relaxation in VASP, 6 runs (100 atoms): 307 to 1,645 s each on 16 vCPUs (AMD EPYC, Intel Xeon).", "r²SCAN response to a field in VASP, 4 runs (100 atoms): 1,310 to 2,138 s each on 16 vCPUs (AMD EPYC, Intel Xeon).", "r²SCAN+rVV10 elastic constants in VASP, 6 runs (100 atoms): 597 to 1,232 s each on 16 vCPUs (AMD EPYC, Intel Xeon).", "HSE06 levels in VASP, 4 runs (100 atoms): 125 to 204 s each on 16 vCPUs (AMD EPYC, Intel Xeon).", "r²SCAN optical spectrum in VASP, 4 runs (100 atoms): 382 to 591 s each on 16 vCPUs (AMD EPYC, Intel Xeon).", "r²SCAN+rVV10 force constants in VASP, 3 runs (100 atoms): 404 to 916 s each on 16 vCPUs (AMD EPYC, Intel Xeon)."]}